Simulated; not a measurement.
{"formula": "Mg2TaN3", "space_group": "Cmc2_1", "property": "surface energy and band edges", "of": {"face": "(1 1 0)", "termination": "N, with MgTaN at 0.09 Å beneath it as cut"}, "method": {"name": "r²SCAN on a slab, with HSE06 for the band edges that are marked so", "program": "dft", "known_error": "In our tests on ten faces, ionisation energies were on average 0.4 eV off in HSE06 and 0.8 in r²SCAN, and up to 1.1 and 1.7 too low (MgO), and seven faces' affinities 0.3 and 0.4 eV off on average, and up to 0.9 and 1.2; the surface energy is untested."}, "notes": ["The band edges are the crystal's own, and leave out the face's states in the gap.", "The cut breaks 6.5 Mg–N (2.08 Å) and 6.5 Ta–N (2.00 Å) bonds per nm², for the two new faces together.", "The slab is bare and stoichiometric. A learned potential (PET-OMat) chose its cut and starting positions, from which r²SCAN relaxed it, with its middle held. A reconstruction may have been missed.", "The values leave out spin–orbit coupling.", "The remaining notes are on the crystal's structure and ground state.", "The gap in r²SCAN is typically 20 to 30% too narrow, by our tests."], "structure": {"cell": {"a": 10.123, "b": 5.94, "c": 5.259}, "sites": [["Mg", "8b", 0.1696, 0.1612, 0], ["Ta", "4a", 0, 0.3321, 0.4995], ["N", "4a", 0, 0.3498, 0.876], ["N", "8b", 0.1557, 0.176, 0.3994]], "relaxed_in": "r²SCAN", "starting_structure": "a calculated one from the Materials Project", "slab": {"atoms": 36, "thickness_A": 15.4, "surface_cell": {"a": 5.26, "b": 5.87, "gamma": 90.0}}}, "values": {"surface_energy_J_per_m2": 2.24, "ionisation_energy_eV": 4.47, "electron_affinity_eV": 1.05, "ionisation_energy_hse06_eV": 4.88, "electron_affinity_hse06_eV": 0.71, "gap_at_face_eV": 1.48, "filled_surface_states_above_valence_top_eV": 0.29, "empty_surface_states_below_conduction_bottom_eV": 1.64, "tensile_surface_stress_averaged_over_directions_N_per_m": 1.1, "outer_atoms_move_out_from_slab_middle_A": {"N": -0.06}}, "ground_state": {"method": "r²SCAN", "program": "dft", "energy_above_hull_meV_per_atom": 53, "magnetic_order": "none"}, "notes_on_the_results": {"notes": ["Another cut of this face gives 2.31 J/m².", "The remaining notes are on the crystal's structure and ground state.", "The crystal lies 53 meV per atom above another structure of this formula, one built by analogy with a form of Mg₂NbN₃, in space group C2/m."]}, "run_times": {"this_property": ["The learned potential PET-OMat, first guess at the structure, which DFT may not use (12 atoms): 10 s on 4 vCPUs (AMD EPYC).", "The learned potential PET-OMat, screening and relaxations of candidate slabs, 3 runs (at most 128 atoms): from 90 s (1 face) to 5.2 min (12 faces) on 16 vCPUs, summing to 8.2 min.", "r²SCAN relaxation in a fixed cell, 2 runs (12 k-points, cell with vacuum): 34 s (48 atoms, 2 steps) and 69 s (36 atoms, 4 steps) on 4 vCPUs.", "r²SCAN relaxation in a fixed cell (48 atoms, 8 k-points, cell with vacuum, 6 steps): 48 s on 16 vCPUs (AMD EPYC).", "r²SCAN single point, 5 runs: from 11 s (12 atoms, 72 k-points) to 3.0 min (48 atoms, 8 k-points, cell with vacuum) on 4 vCPUs, summing to 5.9 min.", "r²SCAN single point with band energies (48 atoms, 16 k-points, bands at 28 k-points, cell with vacuum): 59 s on 16 vCPUs (AMD EPYC).", "r²SCAN single point with band energies (12 atoms, 48 k-points, bands at 1 k-point): 6 s on 4 vCPUs (AMD EPYC).", "HSE06 single point with band energies (12 atoms, 36 k-points, bands at 3 k-points): 12 s on 16 vCPUs (AMD EPYC).", "r²SCAN single point with band energies (12 atoms, 36 k-points, bands at 1 k-point): 8 s on 4 vCPUs (AMD EPYC).", "r²SCAN single point with band energies, 3 runs (cell with vacuum): from 32 s (36 atoms, 16 k-points, bands at 28 k-points) to 49 s (72 atoms, 8 k-points, bands at 18 k-points) on 16 vCPUs (AMD EPYC), summing to 1.9 min.", "r²SCAN single point, 7 runs: from 14 s (12 atoms, 80 k-points) to 36 s (48 atoms, 6 k-points, cell with vacuum) on 4 vCPUs (AMD EPYC), summing to 2.6 min.", "r²SCAN single point, 3 runs (cell with vacuum): from 15 s (36 atoms, 16 k-points) to 19 s (72 atoms, 8 k-points) on 16 vCPUs (AMD EPYC), summing to 51 s.", "HSE06 single point, 4 runs (cell with vacuum): from 29 s (24 atoms, 9 k-points) to 84 s (48 atoms, 6 k-points) on 16 vCPUs (AMD EPYC), summing to 3.1 min.", "r²SCAN relaxation in a fixed cell, 5 runs (cell with vacuum): from 11 s (24 atoms, 12 k-points, 5 steps) to 28 s (72 atoms, 8 k-points, 4 steps) on 16 vCPUs (AMD EPYC), summing to 96 s.", "Together these used 5.4 vCPU-hours.", "These runs were for 4 cuts of its faces together."]}}